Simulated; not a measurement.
{"formula": "CaY2Mg6", "space_group": "P6/mmm", "property": "relaxed structure and formation energy", "method": {"name": "r²SCAN", "program": "dft", "known_error": "On alloys and other crystals with few anions or none in our tests, it missed measured formation enthalpies by 0.05 eV per atom and volumes by 1.5% on average. Its competing phases and elements may have used any of our builds. Put on one zero, their energies agreed within 0.13 meV per atom in nine of ten, but about one magnetic run in fifty ended in another state."}, "notes": ["A learned potential took the relaxation's first steps, and DFT finished it. No distortion of lower symmetry was looked for, except any that an order of spins or orbitals brings, so the crystal may be unstable against one.", "The hull is built from a list of measured and predicted phases of these elements, in the same method. Most of those were relaxed by a learned potential and then loosely by DFT, which in a few left the potential's cell as it was.", "In our tests the cohesive energies of 22 transition metals missed by 0.4 eV per atom on average, and a compound carries its elements' errors in proportion.", "The states at the Fermi level are averaged over about 0.1 eV.", "The formation energy is relative to fcc Ca, hcp Y (ferromagnetic in r²SCAN, unlike the real metal; the moments lower that metal by about 40 meV per Y atom) and hcp Mg.", "Our list of phases has no other structure of this formula, so none was compared."], "caution": "Some of these results are doubtful; see the notes after them.", "structure": {"cell": {"a": 9.075, "c": 3.431}, "sites": [["Ca", "1a", 0, 0, 0], ["Y", "2c", "1/3", "2/3", 0], ["Mg", "6k", 0.337, 0, 0.5]], "relaxed_in": "r²SCAN", "before_relaxation": {"source": "a calculated one from the Alexandria database", "space_group": "P6/mmm", "cell": {"a": 9.066, "c": 3.428}, "sites": [["Ca", "1a", 0, 0, 0], ["Y", "2c", "1/3", "2/3", 0], ["Mg", "6k", 0.3374, 0, 0.5]]}}, "values": {"formation_energy_eV_per_atom": -0.058, "energy_above_hull_meV_per_atom": 58, "cohesive_energy_eV_per_atom": 2.35, "band_gap_eV": 0.0, "states_at_fermi_level_per_eV_per_atom": 0.82, "unenhanced_sommerfeld_coefficient_mJ_per_K2_per_mol_of_atoms": 1.92, "density_g_per_cm3": 2.47, "volume_Å3_per_atom": 27.19, "magnetic_order": "ferromagnetic", "kind_of_order_is_decided_in_this_method": false, "net_moment_μB_per_formula_unit": 0.69, "dimensions_of_bonding": 3, "is_polar": false, "nearest_neighbours_Å": {"Mg–Mg": 2.96, "Ca–Ca": 3.43, "Y–Y": 3.43}, "neighbours": {"Ca": "2 Ca at 3.43 Å and 12 Mg at 3.51 Å", "Y": "2 Y at 3.43 Å and 12 Mg at 3.46 Å", "Mg": "5 Mg (1 at 2.96, 2 at 3.06 and 2 at 3.43 Å), 4 Y at 3.46 Å and 2 Ca at 3.51 Å"}, "lowest_mixture_of_other_formulas": [{"formula": "YMg2", "space_group": "P6_3/mmc", "share_of_atoms": 0.667, "formation_energy_eV_per_atom": -0.108, "structure_is_from": "the Materials Project"}, {"formula": "CaMg2", "space_group": "P6_3/mmc", "share_of_atoms": 0.333, "formation_energy_eV_per_atom": -0.131, "structure_is_from": "the Materials Project"}], "energy_above_that_mixture_meV_per_atom": 58}, "notes_on_the_results": {"notes": ["The magnetic order is undecided, since the lowest states are too close to rank with confidence. DFT often gives a metal weak moments that the real one lacks, so this one's may not be real."]}, "run_times": {"relaxation_and_ground_state": ["The learned potential PET-MAD, first guess at the structure, which DFT may not use (9 atoms): 12 s on 4 vCPUs (AMD EPYC).", "r²SCAN single point, 11 runs: from 7 s (9 atoms, 160 k-points, light settings) to 25 s (18 atoms, 80 k-points, spin-polarised, light settings) on 4 vCPUs (AMD EPYC), summing to 3.4 min.", "r²SCAN single point, 3 runs (spin-polarised): from 11 s (9 atoms, 504 k-points) to 23 s (18 atoms, 80 k-points, light settings) on 16 vCPUs (AMD EPYC), summing to 53 s.", "r²SCAN relaxation (9 atoms, 176 k-points, 4 steps): 14 s on 4 vCPUs (AMD EPYC).", "r²SCAN relaxation, 2 runs (9 atoms, 504 k-points): 11 s (5 steps) and 21 s (spin-polarised, 4 steps) on 16 vCPUs (AMD EPYC).", "r²SCAN single point with band energies (9 atoms, 504 k-points, bands at 118 k-points, spin-polarised): 19 s on 16 vCPUs (AMD EPYC).", "Together these used 43 vCPU-minutes."]}}